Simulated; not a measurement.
{"formula": "SrPt2AlSn", "space_group": "P2_1/m", "property": "relaxed structure and formation energy", "method": {"name": "r²SCAN", "program": "our DFT code", "known_error": "On alloys and other crystals with few anions or none in our tests, it missed measured formation enthalpies by 0.05 eV per atom and volumes by 1.5% on average. Its competing phases and elements may have used any of our builds. Put on one zero, their energies agreed within 0.13 meV per atom in nine of ten, but about one magnetic run in fifty ended in another state."}, "notes": ["The values with spin–orbit coupling rest on a further run, with no atom moved. All the others leave it out. In our tests on six compounds, our DFT code and VASP differed by 0.01 eV per atom on average in the coupling's effect on the formation energy.", "The hull is built from a list of measured and predicted phases of these elements, in the same method. Most of those were relaxed by a learned potential and then loosely by DFT, which in a few left the potential's cell as it was.", "In our tests the cohesive energies of 22 transition metals missed by 0.4 eV per atom on average, and a compound carries its elements' errors in proportion.", "The states at the Fermi level are averaged over about 0.1 eV.", "A label such as Pt1 counts that element's sites, in the structure's order.", "The formation energy is relative to fcc Sr (ferromagnetic in r²SCAN, unlike the real metal; the moments lower that metal by about 8 meV per Sr atom), fcc Pt, fcc Al and grey Sn.", "Our list of phases has no other structure of this formula, so none was compared.", "r²SCAN puts grey tin, the reference for Sn, about 0.1 eV per atom too far below white tin, the metal (against the real difference in Mehl et al., arXiv:2010.07168). So a metal's formation energy can be about 0.1 eV too high for each Sn atom, as our fit to measured intermetallics also finds, with a wide scatter. That changes its energy above the hull only where elemental Sn is a competing phase."], "structure": {"cell": {"a": 4.549, "b": 4.493, "c": 10.579, "beta": 91.43}, "sites": [["Sr", "2e", 0.2372, 0.25, 0.2522], ["Pt", "2e", 0.2588, 0.25, 0.6129], ["Pt", "2e", 0.7892, 0.25, 0.0007], ["Al", "2e", 0.7527, 0.25, 0.5003], ["Sn", "2e", 0.2818, 0.25, 0.8683]], "relaxed_in": "r²SCAN", "before_relaxation": {"source": "a calculated one from the Open Quantum Materials Database", "space_group": "P2_1/m", "cell": {"a": 4.659, "b": 4.562, "c": 10.388, "beta": 91.82}, "sites": [["Sr", "2e", 0.2313, 0.25, 0.2523], ["Pt", "2e", 0.2657, 0.25, 0.6092], ["Pt", "2e", 0.8046, 0.25, 0.0023], ["Al", "2e", 0.7581, 0.25, 0.5013], ["Sn", "2e", 0.2967, 0.25, 0.8699]]}}, "values": {"formation_energy_eV_per_atom": -0.928, "energy_above_hull_meV_per_atom": 76, "cohesive_energy_eV_per_atom": 4.93, "band_gap_eV": 0.0, "states_at_fermi_level_per_eV_per_atom": 0.56, "unenhanced_sommerfeld_coefficient_mJ_per_K2_per_mol_of_atoms": 1.33, "density_g_per_cm3": 9.58, "volume_Å3_per_atom": 21.61, "magnetic_order": "none", "formation_energy_with_spin_orbit_eV_per_atom": -0.902, "band_gap_with_spin_orbit_eV": 0.0, "states_at_fermi_level_with_spin_orbit_per_eV_per_atom": 0.54, "dimensions_of_bonding": 3, "is_polar": false, "nearest_neighbours_Å": {"Pt–Al": 2.55, "Pt–Sn": 2.66, "Sr–Pt": 3.31}, "neighbours": {"Sr": "9 Pt at 3.31 to 3.81 Å, 4 Sn (2 at 3.41 and 2 at 3.48 Å) and 4 Al (2 at 3.45, 1 at 3.47 and 1 at 3.48 Å) [1 more Sn at 4.07 Å]", "Pt1": "4 Al (2 at 2.55, 1 at 2.56 and 1 at 2.57 Å), 1 Sn at 2.70 Å and 4 Sr (2 at 3.49 and 2 at 3.51 Å)", "Pt2": "4 Sn (2 at 2.66 and 2 at 2.67 Å), 2 Pt at 2.95 Å and 4 Sr (1 at 3.31, 2 at 3.49 and 1 at 3.70 Å) [2 more Pt at 3.46 Å]", "Al": "4 Pt (2 at 2.55, 1 at 2.56 and 1 at 2.57 Å), 4 Al (2 at 3.18 and 2 at 3.21 Å) and 4 Sr (2 at 3.45, 1 at 3.47 and 1 at 3.48 Å)", "Sn": "5 Pt (2 at 2.66, 2 at 2.67 and 1 at 2.70 Å) and 4 Sr (2 at 3.41 and 2 at 3.48 Å) [1 more Sr at 4.07 Å]"}, "lowest_mixture_of_other_formulas": [{"formula": "SrPtSn", "space_group": "Pnma", "share_of_atoms": 0.6, "formation_energy_eV_per_atom": -0.934, "structure_is_from": "the Materials Project"}, {"formula": "PtAl", "space_group": "P2_13", "share_of_atoms": 0.4, "formation_energy_eV_per_atom": -1.11, "structure_is_from": "the Materials Project"}], "energy_above_that_mixture_meV_per_atom": 76}, "notes_on_the_results": {"notes": ["DFT reaches this structure both by itself and after a learned potential has taken the relaxation's first steps. No distortion of lower symmetry was looked for, except any that an order of spins or orbitals brings, so the crystal may be unstable against one.", "No lower state came from starting with parallel or opposed spins."]}, "run_times": {"relaxation_and_ground_state": ["The learned potential PET-MAD, first guess at the structure, which DFT may not use (10 atoms): 15 s on 4 vCPUs (AMD EPYC).", "Our DFT code, r²SCAN single point, 3 runs (10 atoms): from 21 s (144 k-points, light settings) to 22 s (50 k-points, spin-polarised) on 4 vCPUs (Intel Xeon), summing to 65 s.", "Our DFT code, r²SCAN single point, 10 runs: from 9 s to 24 s (both of those: 10 atoms, 144 k-points, spin-polarised, light settings) on 16 vCPUs (Intel Xeon), summing to 2.8 min.", "Our DFT code, r²SCAN relaxation, 2 runs (10 atoms): 10 s (64 k-points, 4 steps) and 37 s (168 k-points, 7 steps) on 16 vCPUs (Intel Xeon).", "Our DFT code, r²SCAN single point with band energies (10 atoms, 210 k-points, bands at 303 k-points): 16 s on 16 vCPUs (Intel Xeon).", "Our DFT code, r²SCAN single point with density of states (10 atoms, 96 k-points, 768-point k-mesh for the density of states): 18 s on 16 vCPUs (Intel Xeon).", "Our DFT code, r²SCAN+SOC single point with density of states (10 atoms, 96 k-points, 768-point k-mesh for the density of states): 50 s on 16 vCPUs (Intel Xeon).", "Together these used 85 vCPU-minutes."]}}